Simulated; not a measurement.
{"formula": "CoS", "space_group": "P6_3/mmc", "property": "altermagnetism and spin splitting", "method": {"name": "r²SCAN", "program": "dft", "known_error": "Its classing of a given order agreed with a second analysis for all 137 antiferromagnets in our tests, so it is as sure as the calculated order and structure."}, "notes": ["The remaining notes are on the crystal's structure and ground state.", "A real form can lie above another if it is made at high pressure or temperature. DFT can also misrank two forms, as r²SCAN puts rutile above anatase, and hcp Co above bcc.", "A non-collinear magnetic order, of which none was calculated, may be lower.", "Without a U, r²SCAN can turn an insulating sulfide or selenide with moments into a metal, as r²SCAN did GaV₄S₈ in our tests, though most such metals had no gap in HSE06 either.", "r²SCAN can give a metal moments that are too large, or that the real one lacks, and can choose the wrong order."], "caution": "The crystal's structure or ground state is in some doubt; see the notes after the results.", "structure": {"cell": {"a": 3.419, "c": 5.168}, "sites": [["Co", "2a", 0, 0, 0], ["S", "2c", "1/3", "2/3", 0.25]], "relaxed_in": "r²SCAN", "starting_structure": "a calculated one from the Materials Project"}, "values": {"is_altermagnet": false, "largest_spin_moment_within_a_sphere_μB": 1.32}, "ground_state": {"method": "r²SCAN", "program": "dft", "energy_above_hull_meV_per_atom": 139, "magnetic_order": "antiferromagnetic"}, "notes_on_the_results": {"notes": ["In the calculated order, spins are opposed in all of the Co–Co pairs at 2.58 Å and in 2/3 at 3.42 Å. The real crystal's pattern can be another.", "It isn't an altermagnet, since a translation takes one spin's atoms to the other's, which makes the two spins' bands the same at every k-point. None of the orders that were searched is one.", "The remaining notes are on the crystal's structure and ground state.", "The crystal lies 139 meV per atom above another structure of this formula, one from our own calculations in space group F-43m.", "In its magnetic order, a distortion strains the crystal by up to 0.2% and shifts atoms by up to 0.02 Å, which is averaged out in the structure that is given."]}}